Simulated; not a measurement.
{"formula": "La7AgMn8O24", "space_group": "Pm-3m", "property": "band gap", "method": {"name": "HSE06, without phonons or spin–orbit coupling", "program": "dft", "known_error": "In our tests HSE06 and r²SCAN disagreed on which magnets are half-metals, as on Co₂MnSi and Co₂FeSi, and we have no test of one spin's gap against measurement."}, "notes": ["HSE06 exaggerates a metal's splitting of the spins, and can make a half-metal of one that really has no such gap, or no moments.", "The calculation keeps the crystal's symmetry, so it could miss a gap that needs orbitals or charges to order, or atoms to pair.", "The remaining notes are on the crystal's structure and ground state.", "The search of magnetic orders also led to another form, with space group P4/mmm and 11.72 Å³ per atom, which is 3 meV per atom lower.", "r²SCAN+U can choose the wrong magnetic order, or give one to a crystal that really has none."], "caution": "The crystal's structure or ground state is in some doubt; see the notes after the results.", "values": {"band_gap_eV": 0.0, "gap_of_one_spin_eV": 4.57, "sizes_of_the_largest_moments_within_atomic_spheres_μB": {"Mn": 3.28}}, "structure": {"cell": {"a": 7.76}, "sites": [["Ag", "1a", 0, 0, 0], ["La", "1b", 0.5, 0.5, 0.5], ["La", "3c", 0, 0.5, 0.5], ["La", "3d", 0.5, 0, 0], ["Mn", "8g", 0.2487, 0.2487, 0.2487], ["O", "12i", 0, 0.2598, 0.2598], ["O", "12j", 0.5, 0.2519, 0.2519]], "relaxed_in": "r²SCAN+U (U = 1.7 eV on Mn)", "starting_structure": "a calculated one from the Open Quantum Materials Database"}, "ground_state": {"method": "r²SCAN+U", "program": "dft", "energy_above_hull_meV_per_atom": 27, "band_gap_eV": 0.0, "magnetic_order": "ferromagnetic"}, "notes_on_the_results": {"notes": ["It is a half-metal in HSE06: the minority spin has a gap of 4.57 eV, with the Fermi level about 2.5 eV above the gap's lower edge.", "In r²SCAN+U it is a half-metal too.", "The remaining notes are on the crystal's structure and ground state.", "The Mn ions lie on a symmetry axis and, by a rough count from the net moment, may have their d level partly filled, and no run started from a Jahn–Teller distortion that alternates from ion to ion. So r²SCAN+U could have missed a gap that needs such a distortion, or an order of the orbitals or charges.", "The crystal comes out as a metal with its U, which suits insulators: a U favours moments, and an order of charges or orbitals that would open a gap can be missed."]}, "run_times": {"this_property": ["HSE06 single point with band energies, 2 runs (40 atoms, 32 k-points, bands at 4 k-points, spin-polarised): 68 to 93 s each on 32 vCPUs.", "PBEsol+U single point, 6 runs (40 atoms, 2×2×2 k-mesh, spin-polarised): 25 to 76 s each on 4 vCPUs (Intel Xeon), summing to 5.8 min.", "PBEsol+U search for the lowest filling of the orbitals (40 atoms, 2×2×2 k-mesh, spin-polarised, light settings): 19 min on 4 vCPUs (Intel Xeon).", "Together these used 3.1 vCPU-hours."]}}